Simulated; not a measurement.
{"reaction": "Ti(NMe2)3(OMe) → TiH(NMe2)3 + HCHO", "what": "β-Hydride elimination from OMe in tris(dimethylamido)(methoxo)titanium, in the gas", "ligands": {"NMe2": "dimethylamido", "OMe": "methoxo"}, "about": "Each species is calculated as one uncharged molecule in vacuum, in its lowest form found, whatever its form in a real solid, liquid or vapour. Molecules are chosen to fill series, and some have never been made.", "series": ["β-Hydride elimination from OMe in M(NMe2)3(OMe), in the gas", "β-Hydride elimination from X in Ti(NMe2)3X, in the gas", "β-Hydride elimination from OMe in Ti(OMe)Z3, in the gas"], "method": {"program": "The DFT code, in Gaussian basis sets, with all electrons and scalar relativity (X2C).", "structures": "Shapes, conformers and spins were searched with the learned potential OrbMol-v2. The lowest few of each spin were then relaxed in PBE0-D3(BJ), which also gave the harmonic vibrations. That used x2c-TZVPPall on C and H, and the energies' basis on other atoms.", "energies": "Single points on those structures, each with a search for lower electronic states, in x2c-TZVPPall (quadruple zeta from K on) with added diffuse functions, and with no counterpoise correction. Open shells are unrestricted, and so is a singlet where that lowers it. Each species has the spin that is lowest in ωB97M-V, which is the main method. ωB97M(2) is a double hybrid.", "CCSD(T)": "On restricted Hartree–Fock orbitals, in x2c-TZVPPall, plus MP2's change on going to x2c-QZVPPall with added diffuse functions. Hf to Hg instead have cc-pwCVTZ-PP and cc-pwCVQZ-PP, with core potentials. The valence is correlated, with any shells just under it, and the rest is frozen. It isn't extrapolated to a complete basis.", "thermal_terms": "An ideal gas at 1 bar, of rigid rotors with PBE0-D3(BJ)'s unscaled harmonic vibrations. The entropy of modes under about 100 cm⁻¹ is damped by Grimme's formula. Only one conformer counts, so entropies and free energies of floppy molecules are rough. All the methods share these terms, and the spin–orbit shift.", "charges_and_bond_orders": "Intrinsic charges and spin populations come from the DFT code's own form of intrinsic atomic orbitals, and bond orders are Wiberg–Mayer indices in similar orbitals.", "spin_orbit_coupling": "Only degenerate radicals' first-order lowering is counted, from their PBE0 orbitals, or for a free atom from the DFT code's built-in PBE atom."}, "check_against_measurements": "This kind of step is unchecked, as the check had no such case. On 16 measured enthalpies of reductive elimination (of H2, CH4, SiH4 or a halogen, mostly from groups 13 and 14), ωB97M-V is off by a mean of 11 kJ/mol (3.7%), and passes the marks that were set beforehand.", "check_of_the_search": "Of 139 random reactions that were searched again, with 2.5 times the effort and other random starts, 0 of 263 species and 2 of 32 saddles came out over 4 kJ/mol lower. The largest fall in a barrier was 41 kJ/mol (13%). The reaction enthalpies moved by a mean of 0.1 kJ/mol (0.04%). That leaves out 1 whose repeat hadn't ended.", "products_less_reactants": {"enthalpy_at_298_K_kJ_per_mol": {"ωB97M-V": 238.9, "PBE0-D3(BJ)": 253.8, "r²SCAN-D4": 256.5, "ωB97M(2)": 243.9, "CCSD(T)": 243.9}, "agreement": "The 5 values agree on its sign. They span 18 kJ/mol, or 7% of ωB97M-V's.", "its_parts_kJ_per_mol": {"ωB97M-V electronic energy": 260.1, "spin–orbit shift": 0.0, "PBE0-D3(BJ) zero-point energy": -21.0, "heating to 298 K": -0.2}, "PBE0-D3(BJ)_entropy_at_298_K_J_per_mol_K": 130, "ωB97M-V_Gibbs_energy_at_1_bar_kJ_per_mol": {"298 K": 200, "500 K": 170, "700 K": 139}, "D3(BJ)_dispersion's_part_of_PBE0's_value_kJ_per_mol": 9.0}, "barrier": {"path": "One step, in the reactant's spin, in which a hydrogen moves from the ligand's β carbon to the centre, through a four-membered ring. No other mechanism was searched, and one may be faster.", "search": "It's the lowest found in 40 tries with the learned potential OrbMol-v2, refined in PBE0-D3(BJ). It was followed downhill to both sides in PBE0-D3(BJ) too.", "check_against_measurements": "This reaction counts as unchecked, as the check had too few cases like it. A check on 9 measured activation energies (of β-hydride elimination from alkyls of B, Al and Ga, and of the decay of SiH4, Si2H6 and GeH4) missed its marks, as only 5 gave a saddle in PBE0. With ωB97M-V added for such saddles, 9 of the same cases give one, and ωB97M-V is off by a mean of 10 kJ/mol (6.3%), and most on Si2H6, whose saddle lies under its products. Its changes between like molecules are 83% off, and too few are clear for a verdict.", "from_the_separate_reactants_to_the_saddle_without_tunnelling": {"enthalpy_at_298_K_kJ_per_mol": {"ωB97M-V": 241.4, "PBE0-D3(BJ)": 243.0, "r²SCAN-D4": 239.4, "ωB97M(2)": 242.3, "CCSD(T)": 242.8}, "agreement": "The 5 values agree on its sign. They span 4 kJ/mol, or 1% of ωB97M-V's.", "its_parts_kJ_per_mol": {"ωB97M-V electronic energy": 258.1, "spin–orbit shift": 0.0, "PBE0-D3(BJ) zero-point energy": -13.7, "heating to 298 K": -3.0}, "PBE0-D3(BJ)_entropy_at_298_K_J_per_mol_K": -29, "ωB97M-V_Gibbs_energy_at_1_bar_kJ_per_mol": {"298 K": 250, "500 K": 253, "700 K": 256}, "D3(BJ)_dispersion's_part_of_PBE0's_value_kJ_per_mol": -5.3}, "saddle_in_PBE0-D3(BJ)": {"imaginary_wavenumber_cm⁻¹": 122, "breaking": [{"bond": "C–H", "length_Å": 1.956, "order": 0.18}, {"bond": "Ti–O", "length_Å": 2.972, "order": 0.07}], "forming": [{"bond": "Ti–H", "length_Å": 1.78, "order": 0.57}], "moving_hydrogen's_intrinsic_charge_e": -0.34, "centre's_intrinsic_charge_e": 1.25, "atoms_Å": "Ti 0.000 0.000 0.000; C 1.763 1.302 1.790; N 0.385 1.222 1.370; C -0.480 2.087 2.125; H 2.389 0.622 1.204; H 2.163 2.319 1.669; H 1.878 1.022 2.845; H -0.449 1.849 3.198; H -1.508 1.990 1.777; H -0.181 3.139 2.018; C -2.448 -0.752 0.809; N -1.854 0.055 -0.227; C -2.740 0.405 -1.296; H -1.688 -1.044 1.551; H -2.873 -1.681 0.409; H -3.230 -0.206 1.353; H -3.590 0.999 -0.933; H -2.213 0.996 -2.045; H -3.147 -0.490 -1.788; C 1.871 1.623 -1.724; N 0.947 0.537 -1.536; C 0.670 -0.167 -2.769; H 1.489 2.348 -2.456; H 2.840 1.264 -2.099; H 2.043 2.154 -0.788; H -0.026 -0.994 -2.604; H 0.233 0.504 -3.521; H 1.590 -0.588 -3.199; C 0.241 -2.945 -0.447; O -0.707 -2.647 -1.151; H 0.111 -3.463 0.517; H 0.751 -1.451 0.707; H 1.280 -2.889 -0.813"}}, "rates": {"method": "Transition-state theory for this one path, with no tunnelling or recrossing. It's capped where the step or its reverse would outrun the collisions of hard spheres 5 Å across. It's the forward rate alone, in the high-pressure limit, so a small molecule at a reactor's pressure can be far slower, and a surface far faster. The rates aren't checked against measurements, and an error of 10 kJ/mol changes one 8-fold at 300 °C. The methods share their entropies, whose error can be tenfold too, and isn't in the spread.", "200 °C": {"log10_of_the_rate_per_s": {"ωB97M-V": -14.9, "PBE0-D3(BJ)": -15.1, "r²SCAN-D4": -14.7, "ωB97M(2)": -15.0, "CCSD(T)": -15.1}, "spread_across_methods_in_powers_of_ten": 0.4, "in_ωB97M-V": {"set_by": "the saddle", "ΔH_kJ_per_mol": 241, "log10_of_the_prefactor_of_exp(−ΔH/RT)_per_s": 11.7}}, "300 °C": {"log10_of_the_rate_per_s": {"ωB97M-V": -10.1, "PBE0-D3(BJ)": -10.3, "r²SCAN-D4": -9.9, "ωB97M(2)": -10.2, "CCSD(T)": -10.3}, "spread_across_methods_in_powers_of_ten": 0.3, "in_ωB97M-V": {"set_by": "the saddle", "ΔH_kJ_per_mol": 241, "log10_of_the_prefactor_of_exp(−ΔH/RT)_per_s": 11.8}}, "400 °C": {"log10_of_the_rate_per_s": {"ωB97M-V": -6.7, "PBE0-D3(BJ)": -6.8, "r²SCAN-D4": -6.6, "ωB97M(2)": -6.8, "CCSD(T)": -6.8}, "spread_across_methods_in_powers_of_ten": 0.3, "in_ωB97M-V": {"set_by": "the saddle", "ΔH_kJ_per_mol": 241, "log10_of_the_prefactor_of_exp(−ΔH/RT)_per_s": 12.0}}}, "species": [{"species": "Ti(NMe2)3(OMe)", "name": "tris(dimethylamido)(methoxo)titanium", "formula": "C7H21N3OTi", "spin": "singlet", "starts_relaxed": {"by the learned potential": 32, "by DFT, until clearly higher": 2}, "in_PBE0-D3(BJ)": {"bonds_to_the_centre": [{"ligand": "NMe2", "count": 3, "distances_Å": {"Ti–N": 1.893}, "bond_order": 0.97, "relaxed_force_constant_N_per_m": 309, "ligand's_intrinsic_charge_e": -0.32}, {"ligand": "OMe", "count": 1, "distances_Å": {"Ti–O": 1.806}, "bond_order": 0.9, "relaxed_force_constant_N_per_m": 313, "ligand's_intrinsic_charge_e": -0.42}], "angles_degrees": {"N–Ti–N": [106, 107, 108], "N–Ti–O": [111, 112]}, "centre's_charge_e": {"intrinsic": 1.36, "Bader": 2.16}, "dipole_moment_D": 0.46, "highest_filled_level_eV": -5.87, "orbital_gap_eV": 5.51, "zero_point_energy_kJ_per_mol": 750.6, "entropy_at_298_K_J_per_mol_K": 602, "strongest_harmonic_infrared_bands_[cm⁻¹,km/mol]": [[602, 206], [994, 427], [1223, 509], [2968, 712], [2996, 202]], "atoms_Å": "Ti 0.000 0.000 0.000; C 2.027 0.927 1.758; N 0.627 1.057 1.440; C -0.063 1.963 2.315; H 2.518 0.223 1.078; H 2.554 1.888 1.667; H 2.183 0.562 2.783; H 0.006 1.646 3.366; H -1.117 2.020 2.044; H 0.359 2.977 2.257; C -2.691 -0.505 0.859; N -1.875 0.258 -0.052; C -2.652 1.073 -0.945; H -2.071 -1.124 1.513; H -3.383 -1.173 0.327; H -3.296 0.150 1.502; H -3.256 1.808 -0.395; H -1.999 1.615 -1.629; H -3.348 0.468 -1.544; C 1.312 2.028 -1.789; N 0.734 0.727 -1.591; C 0.791 -0.094 -2.775; H 0.776 2.593 -2.566; H 2.363 1.961 -2.110; H 1.274 2.607 -0.866; H 0.370 -1.084 -2.582; H 0.225 0.354 -3.604; H 1.825 -0.234 -3.123; C 0.895 -2.878 0.835; O 0.433 -1.743 0.193; H 1.613 -3.413 0.204; H 0.068 -3.562 1.058; H 1.393 -2.630 1.780"}}, {"species": "TiH(NMe2)3", "name": "tris(dimethylamido)hydridotitanium", "formula": "C6H19N3Ti", "spin": "singlet", "starts_relaxed": {"by the learned potential": 32, "by DFT, until clearly higher": 1}, "in_PBE0-D3(BJ)": {"bonds_to_the_centre": [{"ligand": "H", "count": 1, "distances_Å": {"Ti–H": 1.736}, "bond_order": 0.77, "relaxed_force_constant_N_per_m": 151, "ligand's_intrinsic_charge_e": -0.39}, {"ligand": "NMe2", "count": 3, "distances_Å": {"Ti–N": 1.88}, "bond_order": 1.03, "relaxed_force_constant_N_per_m": 323, "ligand's_intrinsic_charge_e": -0.28}], "angles_degrees": {"H–Ti–N": [107], "N–Ti–N": [112]}, "centre's_charge_e": {"intrinsic": 1.22, "Bader": 2.03}, "dipole_moment_D": 1.99, "highest_filled_level_eV": -6.28, "orbital_gap_eV": 5.75, "zero_point_energy_kJ_per_mol": 659.5, "entropy_at_298_K_J_per_mol_K": 513, "strongest_harmonic_infrared_bands_[cm⁻¹,km/mol]": [[640, 269], [985, 409], [1647, 376], [2977, 563], [3018, 201]], "atoms_Å": "Ti 0.000 0.000 0.000; H -0.969 1.381 0.409; C 2.142 0.970 1.492; N 1.290 -0.187 1.354; C 1.583 -1.230 2.295; H 3.198 0.719 1.324; H 1.864 1.745 0.768; H 2.057 1.420 2.490; H 0.915 -2.079 2.145; H 1.470 -0.883 3.332; H 2.615 -1.591 2.184; C 2.153 0.474 -2.105; N 0.792 0.356 -1.667; C -0.174 0.581 -2.716; H 2.838 0.292 -1.276; H 2.363 1.473 -2.511; H 2.384 -0.253 -2.896; H -1.195 0.501 -2.327; H -0.074 1.583 -3.151; H -0.069 -0.152 -3.529; C -1.833 -1.741 1.169; N -1.149 -1.486 -0.077; C -1.508 -2.400 -1.125; H -1.544 -1.004 1.927; H -2.922 -1.672 1.055; H -1.597 -2.738 1.566; H -0.964 -2.164 -2.040; H -1.269 -3.437 -0.850; H -2.584 -2.361 -1.345"}}, {"species": "HCHO", "name": "formaldehyde", "formula": "CH2O", "smiles": "C=O", "spin": "singlet"}], "run_times": ["search over shapes, conformers and spins, with the learned potential OrbMol-v2, 3 runs (4 to 33 atoms): 12 to 342 s each on 4 vCPUs (AMD EPYC, Intel Xeon).", "PBE0-D3(BJ) relaxations and vibrations, in the DFT code, 2 runs (29 to 33 atoms): 170 to 653 s each on 16 vCPUs (AMD EPYC).", "single points in four functionals, with PBE0's charges and bond orders, in the DFT code, 3 runs (29 to 33 atoms): 100 to 226 s each on 16 vCPUs (AMD EPYC).", "PBE0-D3(BJ) relaxations and vibrations, in the DFT code (4 atoms): 8 s on 4 vCPUs (AMD EPYC).", "single points in four functionals, with PBE0's charges and bond orders, in the DFT code (4 atoms): 11 s on 4 vCPUs (AMD EPYC).", "CCSD(T) in a triple-zeta basis, and MP2 in a quadruple-zeta one, in the DFT code, 3 runs (29 to 33 atoms): 39 to 94 s each on one H200.", "CCSD(T) in a triple-zeta basis, and MP2 in a quadruple-zeta one, in the DFT code (4 atoms): 4 s on 4 vCPUs (AMD EPYC).", "search for the saddle point, with the learned potential OrbMol-v2 (33 atoms): 1,412 s on 4 vCPUs (AMD EPYC).", "PBE0-D3(BJ) saddle search and vibrations, in the DFT code (33 atoms): 1,013 s on 16 vCPUs (AMD EPYC)."]}